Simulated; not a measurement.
{"formula": "Ca2VO4Cl", "space_group": "Pbcm", "property": "point defect", "of": {"defect": "Ca vacancy", "site": ["Ca", "4d", 0.3603, 0.528, 0.25]}, "method": {"name": "HSE06 supercell at one k-point, with the atoms held where r²SCAN left them after a search in PBEsol, and corrected for its size", "program": "VASP 6.6.1, with our DFT code for the band gap and the permittivities, and pydefect 0.10.1 for the correction", "known_error": "This sort of defect wasn't checked systematically, but donors' levels deeper than 0.1 eV were 0.3 eV from measured ones on average, and anion vacancies' 0.5 eV; it binds localised holes less deeply than our study in r²SCAN, by up to 2 eV in the widest gaps."}, "notes": ["At a charge of 0 or above, the vacancy's holes can bond the anions around it in many ways. So further starting structures brought those anions together, or moved one towards the empty site. The most promising new structures, if any, were also relaxed in r²SCAN, and count where it finds them clearly lower. A still lower one isn't ruled out.", "Only the nearest neighbours are listed, so longer bonds may be left out.", "In such a compound of V, HSE06's gap may be too wide as well as too narrow, and the levels' depths err with it.", "The remaining notes are on the crystal's structure and ground state.", "In our tests on thirteen oxides of pentavalent V, the gap in r²SCAN was from 13% narrower than the measured one to 30% wider, and more often wider."], "caution": "Some of these results are doubtful; see the notes after them.", "values": {"host_band_gap_eV": 4.93, "stable_charges": null, "transition_levels": [{"charges": "+2/+1", "above_valence_band_eV": null, "below_conduction_band_eV": null}, {"charges": "+1/-1", "above_valence_band_eV": null, "below_conduction_band_eV": null}, {"charges": "-1/-2", "above_valence_band_eV": 1.21, "below_conduction_band_eV": 3.72}]}, "structure": {"cell": {"a": 6.291, "b": 7.13, "c": 11.036}, "sites": [["Ca", "4c", 0.1207, 0.25, 0], ["Ca", "4d", 0.3603, 0.528, 0.25], ["V", "4c", 0.6258, 0.25, 0], ["O", "8e", 0.2107, 0.5651, 0.0286], ["O", "8e", 0.464, 0.231, 0.624], ["Cl", "4d", 0.0146, 0.808, 0.25]], "relaxed_in": "r²SCAN", "starting_structure": "a measured one from the Crystallography Open Database"}, "ground_state": {"method": "r²SCAN", "program": "our DFT code", "energy_above_hull_meV_per_atom": 0, "magnetic_order": "none"}, "notes_on_the_results": {"notes": ["Charges from +2 to −2 were calculated, in a supercell of 64 atoms whose images lie 9.5 Å apart. There, at one mean-value k-point, away from Γ, VASP relaxed 47 defect structures with PBEsol, and then, with r²SCAN, the best at each charge that the defect held. A relaxation stops, often at its first step in the second functional, once it is predicted to gain under 4 meV more in the first or 8 meV in the second, and that gain is counted. One that runs out of steps may have up to 50 meV left. The size correction (after Kumagai and Oba) uses a static permittivity of 8.7 to 11.1 by axis. Of two sites it is on the one that is lowest at a charge of −2, by 0.18 eV in PBEsol. Its other charges were started only there, and on another site its levels may differ.", "VASP then ran HSE06 on four of the defect's structures and on the perfect cell, with the atoms held. Those are the states that were stable in r²SCAN or might become so, and the hybrid hasn't tested any other charge. The valence-band top is the perfect cell's highest level, moved by r²SCAN's step from its k-point to the true top, and the gap of 4.9 eV is HSE06's by our DFT code.", "As the Fermi level rises through the gap, the defect's charge seems to go from +2 to +1, then −1, then −2. (+2/+1) isn't settled, and came out 1.03 eV above the valence-band top and 3.90 eV below the conduction-band bottom. (+1/−1) isn't settled: at a charge of 0, a further hole may well be held like the one before it, but this method can't show by how much. Whatever that state's energy, the charges +1 and −1 cross 1.13 eV above the valence-band top and 3.80 eV below the conduction-band bottom, so the acceptor level is at least that deep. The charge of +1 may not be stable at all, since the state at a charge of 0 may lie lower. (−1/−2) lies 1.21 eV above the valence-band top and 3.72 eV below the conduction-band bottom.", "Counting from the valence-band top, the study from r²SCAN's energies, in the same gap, has (+2/−1) unsettled at 0.74 eV; (−1/−2) at 1.96 eV. That study's energy at a charge of −1 isn't plain r²SCAN's, whose self-interaction tends to spread a carrier. The trapped hole's energy is taken from its orbital, as calculated in the same structure without that carrier. Not all of that study's levels are settled.", "At a charge of −2, its 6 nearest O (at first 2.40 to 2.63 Å away) move about 0.15 Å outwards, and its nearest Cl (at first 2.83 Å away) moves about 0.15 Å outwards. At a charge of −1, with one unpaired electron and 94% of the atoms' spin on two Cl, its 6 nearest O (at first 2.40 to 2.63 Å away) move about 0.15 Å outwards, and its nearest Cl (at first 2.83 Å away) moves about 0.1 Å inwards. At a charge of +1, with one unpaired electron and 77% of the atoms' spin on one O and one Cl, one Cl atom nearby moves 3.6 Å, into the empty site, and then has 1 O at 1.69 Å. At a charge of +2, one Cl atom nearby moves 3.6 Å, into the empty site, and then has 2 O at 1.69 Å.", "At a charge of +2, HSE06 leaves a force of 1.4 eV/Å, net of any in the perfect cell, on an atom, so that state might gain up to some tenths of an eV by relaxing. With self-interaction taken out, the study in r²SCAN traps a hole 1.96 eV from the valence-band top, at a charge of −1. Methods can differ by half an eV or more on such a carrier, even on one structure."]}, "run_times": {"this_property": ["Our DFT code, r²SCAN single point (32 atoms, 24 k-points): 44 s on 4 vCPUs (Intel Xeon).", "Our DFT code, HSE06 single point with band energies (32 atoms, 12 k-points, bands at 1 k-point): 3.4 min on 16 vCPUs (Intel Xeon).", "Our DFT code, r²SCAN single point with band energies (32 atoms, 54 k-points, bands at 4 k-points): 11 s on 16 vCPUs (Intel Xeon).", "Our DFT code, r²SCAN DFPT Γ-point phonons, permittivity and Born charges with their ground state (32 atoms, 24 k-points, further k-points of its own for the field's response): 2.1 min on 16 vCPUs (Intel Xeon).", "pydefect, finite-size charge corrections, 46 runs: 1 to 6 s each on 4 vCPUs (AMD EPYC), summing to 1.8 min.", "Its runs, timed or not, include those on the perfect crystal, and the semilocal search for the defect's structures."]}}